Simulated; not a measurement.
{"formula": "Hf3ZrAs2P2", "space_group": "P3m1", "property": "orbital make-up of the electronic states", "method": {"name": "r²SCAN, with Löwdin's projections of the states", "program": "our DFT code", "known_error": "In our tests on 61 crystals, our DFT code and VASP agreed within 0.05 eV on a centre and 1 point on a share nine times in ten, but another choice of orbitals often changes a share by 10 to 60% of itself, and typically moves a centre by 0.1 eV, or by 0.3 for an early metal's d and 0.7 for a metal's p."}, "notes": ["Our DFT code projects the states on free atoms' orbitals, made orthogonal by Löwdin's method, and our own script averages over energy, so counts and shares are approximate.", "A shell's centre is the mean energy of the middle 80% of its filled states, over all its element's atoms, and its marks are the means around their 10% and 90% points. Its count includes its share of the bonds, so a formally empty shell has one too.", "Energies are from the Fermi level, and states are counted down to −17 eV. A shell may have gaps between its marks, so its centre is a mean and needn't be a level. Weight in a distant band can pull a mark far out, and the centre too.", "Densities of states are of both spins, and are converged to about 5%, except beside narrow peaks and in dips. Those at the Fermi level are averaged over about 0.1 eV, so beside a steep edge they take in its tail.", "The rest of the states lies in shells that aren't named, such as most elements' outer s, or in no orbital, as between the atoms. Most metals' empty p shells aren't projected on, so their neighbours' counts and shares take in part of that weight.", "These states are calculated without spin–orbit coupling, which would split Hf 5d."], "values": {"filled_shells": {"Hf 5d": {"electrons_per_atom": 3.1, "centre_eV": null, "lower_mark_eV": null, "upper_mark_eV": -0.7}, "Zr 4d": {"electrons_per_atom": 3.1, "centre_eV": -3.15, "lower_mark_eV": null, "upper_mark_eV": -0.6}, "As 4s": {"electrons_per_atom": 1.5, "centre_eV": -11.56, "lower_mark_eV": -12.5, "upper_mark_eV": -9.8}, "As 4p": {"electrons_per_atom": 3.8, "centre_eV": -3.56, "lower_mark_eV": -5.6, "upper_mark_eV": -1.9}, "P 3p": {"electrons_per_atom": 3.7, "centre_eV": -4.53, "lower_mark_eV": -6.2, "upper_mark_eV": -3.0}}, "states_at_the_fermi_level_per_eV_per_atom": 0.24, "mean_states_per_eV_per_atom_in_ranges_from_the_fermi_level": {"−1.5 to 0 eV": 0.32, "−0.3 to 0 eV": 0.22, "0 to 0.3 eV": 0.25, "0 to 1.5 eV": 0.42}, "shares_at_the_fermi_level_percent": {"Hf 5d": 63, "Zr 4d": 24, "As 4p": 4, "P 3p": 3, "As 4s": 1, "the rest": 6}, "states_at_the_fermi_level_per_eV_per_atom_of_its_element": {"Hf 5d": 0.4, "Zr 4d": 0.47, "As 4s": 0.005, "As 4p": 0.04, "P 3p": 0.029}}, "structure": {"cell": {"a": 3.727, "c": 12.573}, "sites": [["Hf", "1a", 0, 0, 0], ["Hf", "1a", 0, 0, 0.2748], ["Hf", "1b", "1/3", "2/3", 0.4977], ["Zr", "1b", "1/3", "2/3", 0.7755], ["As", "1a", 0, 0, 0.6342], ["As", "1b", "1/3", "2/3", 0.1377], ["P", "1c", "2/3", "1/3", 0.3862], ["P", "1c", "2/3", "1/3", 0.89]], "relaxed_in": "r²SCAN", "starting_structure": "a calculated one from the Open Quantum Materials Database"}, "ground_state": {"method": "r²SCAN", "program": "our DFT code", "energy_above_hull_meV_per_atom": 0, "magnetic_order": "none"}, "notes_on_the_results": {"notes": ["Part of Hf 5d lies far down, among the s bands, which pull its lower mark down to −9.3 eV, and can pull its centre too, which comes out at −3.55 eV, so neither is given as a value.", "Part of Zr 4d lies far down, among the s bands, which pull its lower mark down to −8.2 eV, so that isn't given as a value.", "Within 1.5 eV of the Fermi level the density of states, per eV and atom and averaged over about 0.1 eV, is highest (0.78) at the upper end of that range. Within 1.5 eV of the Fermi level it is lowest (0.21) at −0.15 eV."]}, "run_times": {"this_property": ["Our DFT code, r²SCAN single point with density of states (8 atoms, 363 k-points, 2,400-point k-mesh for the density of states): 19 s on 16 vCPUs (AMD EPYC)."]}}